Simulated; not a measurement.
{"formula": "ZrP2S6", "space_group": "P4_2/m", "property": "effective masses", "method": {"name": "r²SCAN without spin–orbit coupling or phonons, as the bare bands' conductivity masses, averaged over each edge's carriers at 300 K", "program": "The DFT code and BoltzTraP2 26.3.1", "known_error": "In our tests against HSE06 with spin–orbit coupling, r²SCAN's mean masses were 8% off for the electrons of 12 semiconductors and 13% off for the holes of nine, which were mostly too light."}, "notes": ["A carrier's mass is the harmonic mean over directions.", "The distance to the next band is the least at one k-point, among the states within 0.1 eV of the edge.", "Spin–orbit coupling splits a degenerate valence top, and can make the holes' density-of-states mass lighter.", "The remaining notes are on the crystal's structure and ground state.", "The gap in r²SCAN is typically 20 to 30% too narrow, by our tests."], "structure": {"cell": {"a": 6.799, "c": 9.548}, "sites": [["Zr", "2e", 0, 0, 0.25], ["P", "4j", 0.0554, 0.3431, 0], ["S", "4j", 0.1807, 0.8405, 0], ["S", "8k", 0.2071, 0.3067, 0.1791]], "relaxed_in": "r²SCAN", "starting_structure": "a calculated one from the Materials Project"}, "values": {"electron_mass_mₑ": 0.92, "electron_masses_by_direction_mₑ": {"in the ab plane": 0.9, "along c": 0.96}, "electron_density_of_states_mass_mₑ": 0.87, "effective_density_of_conduction_states_at_300_K_per_cm3": 2e+19, "conduction_bottom_at": "M", "distance_to_the_next_conduction_band_eV": 0.48, "hole_mass_mₑ": 0.97, "hole_masses_by_direction_mₑ": {"in the ab plane": 1.9, "along c": 0.49}, "hole_density_of_states_mass_mₑ": 3.3, "effective_density_of_valence_states_at_300_K_per_cm3": 1.5e+20, "valence_top_at": "Γ", "distance_to_the_next_valence_band_eV": 0.0}, "ground_state": {"method": "r²SCAN", "program": "dft", "energy_above_hull_meV_per_atom": 0, "magnetic_order": "none"}, "notes_on_the_results": {"notes": ["Two bands meet at the valence top."]}, "run_times": {"this_property": ["r²SCAN single point with band energies, 6 runs (18 atoms, 36 k-points): from 4 s (bands at 22 k-points) to 52 s (bands at 320 k-points) on 16 vCPUs, summing to 2.7 min.", "BoltzTraP2, band interpolation and Boltzmann transport (18 atoms, 6 bands, 648 irreducible k-points): 10 s on 4 vCPUs (Intel Xeon).", "Together these used 44 vCPU-minutes."]}}